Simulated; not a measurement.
{"material": "amorphous SiO₂/largely crystalline HfO₂ with an oxide layer of 75% Zr and 25% Mg", "family": "dipole layers between amorphous silica and largely crystalline hafnia", "design": {"dopant": "Mg", "codopant": "Zr", "share": 75}, "added_cations_1e14_per_cm2": {"Mg": 1.81, "Zr": 5.44}, "method": "Learned potentials made this structure. NEP89 quenched the two films, and PET-MAD relaxed them, and then, with every mass set to 25 u, melted the middle of the stack at 5000 K, held it at 3200 K for 4.5 ps, cooled it to 1400 K in 9 ps and then to 100 K, and relaxed it. r²SCAN at 500 eV (PAW, Γ point, dipole correction) then relaxed it for up to 12 steps, towards 0.12 eV/Å. Atoms tagged 0 stayed where the potentials put them, and those tagged 2 moved as one body. The undoped stacks' and crystalline oxides' values were calculated beforehand in the DFT code, with the same PAW files. A threshold shift is the vacuum step of a blank, which is the same stack with a layer of HfO₂, less this stack's.", "check_against_measurements": "This method missed its check: for six elements, differences between mean shifts were 0.32 V off, where 0.25 was allowed and predicting no change gives 0.44. That supports a large change's direction, and not its size. The other quantities are unchecked. No measured shift was compared for Zr.", "limits": "There is no silicon channel, gate metal or fixed charge, and the layer was put at the interface by hand. The potentials have no explicit long-range electrostatics. PET-MAD's energies favour large dipoles more than r²SCAN's do, so it probably exaggerates differences between layers. The slab's free faces can set its gap. The melt's height is fixed by an assumed volume for each oxide, which the added thickness mostly repeats.", "note": "This is one small glass. Its step scatters from glass to glass by 0.6 to 1.2 V, depending on the layer, so only the mean of many is a prediction. A state's shares are as the DFT code divides it among the atoms, and another division would give other shares.", "zero_of_the_shifts": "The blank only adds HfO₂ to HfO₂, which should shift nothing, yet its vacuum step lies 0.26 ± 0.05 V from that of the stack with no layer, for an unknown cause. So the zero of these shifts is unsure by about that much, and those from the blank were mostly more negative than the measured ones. This layer's mean shift is negative from the blank and positive from the stack with no layer, so the calculation doesn't show which way it moves a threshold.", "threshold_shift_of_all_cells_V": {"mean": -0.092, "standard_error": 0.061, "cells": 128, "mean_from_the_stack_with_no_layer": 0.173}, "r2SCAN": {"vacuum_step_hafnia_less_silica_eV": -0.478, "slab_gap_eV": 3.094, "highest_filled_state_shares": {"Si": 0.0, "O": 0.95, "Hf": 0.04, "Zr": 0.0, "Mg": 0.0}, "lowest_empty_state_shares": {"Si": 0.02, "O": 0.32, "Hf": 0.01, "Zr": 0.65, "Mg": 0.0}, "threshold_shift_V": -1.543, "largest_force_left_eV_per_angstrom": 0.108, "dopants": {"Mg": {"effective_coordination_number": 4.78, "oxygen_bond_angstrom": 2.082, "share_of_its_oxygens_on_Si": 0.5, "share_of_its_oxygens_on_Hf": 0.7}, "Zr": {"effective_coordination_number": 5.37, "oxygen_bond_angstrom": 2.099, "share_of_its_oxygens_on_Si": 0.19, "share_of_its_oxygens_on_Hf": 0.78}}, "Si_O_Si_bridges": 41, "oxygens_on_one_Si": 14, "O_O_bonds": 0}, "structure_from_the_learned_potentials": {"cell_angstrom": [10.5, 10.5, 29.0], "elements": "Si O O Si O O Si O O O O O O O O O O O Si Si O Si O O O O Si Si O O Si O O Si Si O Si O Si Si O O O O Si Si O O O O O O O Si Si O O O Si Si Si O O Si O O O Si O O O Si O Hf Hf O Hf O O O Hf O O Hf O O O O O O Hf Hf Hf O O O O Hf O Hf Hf O O Hf Hf O O Hf O Hf Hf O Hf O Hf O Hf O O O O O Hf O O Hf O O O Hf O O O O O O O O O O O Hf O Hf O O O Zr Zr Mg O O O O O O Zr Zr O Zr Zr O O O Mg O", "tags": "1101100101110010011011110110010001000101000001111001001000110110100010101112221221122122211212112222111212211222211211112211221211212112212211121111111111111111111111", "positions_angstrom": [[5.584, 10.086, 10.892], [3.197, 6.484, 10.024], [6.627, 9.704, 5.465], [9.582, 2.533, 11.547], [10.279, 7.376, 20.044], [6.718, 4.893, 7.659], [4.509, 2.993, 8.372], [5.884, 2.918, 9.216], [7.6, 8.615, 7.757], [10.347, 2.442, 12.948], [7.961, 6.102, 12.29], [5.38, 6.129, 11.556], [5.556, 5.339, 5.322], [1.045, 4.351, 5.982], [4.217, 9.918, 9.994], [8.348, 3.036, 8.322], [1.243, 9.675, 5.596], [7.365, 4.825, 10.186], [9.307, 2.871, 16.181], [0.204, 8.68, 6.372], [2.929, 7.959, 12.323], [6.376, 2.298, 12.234], [6.798, 10.017, 9.848], [10.035, 6.73, 9.58], [4.457, 6.346, 7.441], [7.951, 2.43, 11.683], [2.158, 7.395, 11.021], [7.862, 9.688, 6.542], [9.864, 2.401, 6.285], [5.274, 3.467, 11.898], [4.021, 10.445, 8.482], [7.293, 3.114, 5.874], [2.915, 6.08, 5.349], [0.836, 3.11, 9.978], [3.371, 5.82, 8.504], [4.822, 3.277, 6.792], [7.117, 3.914, 8.903], [1.341, 8.524, 10.254], [1.555, 5.878, 6.238], [6.927, 6.149, 11.037], [3.652, 4.265, 8.921], [3.831, 10.454, 5.361], [1.917, 5.953, 7.819], [3.85, 1.557, 8.571], [6.113, 4.17, 6.32], [0.742, 1.958, 14.243], [7.108, 7.407, 10.047], [10.044, 1.711, 15.325], [5.675, 1.001, 11.627], [1.891, 1.73, 6.214], [5.171, 9.845, 7.5], [2.16, 3.545, 10.83], [8.015, 0.734, 7.03], [0.844, 2.901, 6.719], [6.53, 3.21, 15.106], [9.223, 9.119, 5.864], [2.683, 10.059, 7.646], [0.941, 3.118, 8.332], [10.448, 8.247, 9.407], [7.698, 8.76, 9.382], [2.395, 0.167, 6.159], [10.052, 3.969, 10.775], [4.308, 8.804, 14.746], [8.362, 2.306, 6.851], [5.671, 8.952, 12.014], [4.749, 7.971, 5.442], [0.517, 7.113, 5.981], [4.431, 6.442, 5.827], [9.173, 9.134, 9.935], [0.293, 8.938, 7.979], [0.029, 1.721, 10.453], [5.069, 9.499, 5.901], [7.125, 3.436, 19.258], [8.556, 1.921, 19.415], [2.827, 10.088, 15.259], [3.677, 9.076, 21.859], [4.794, 7.328, 22.148], [6.159, 0.325, 23.62], [2.168, 0.25, 19.545], [3.675, 5.581, 21.859], [4.792, 0.326, 22.145], [8.229, 6.653, 16.271], [2.072, 5.744, 15.471], [7.458, 9.07, 23.248], [3.677, 2.078, 21.857], [5.042, 9.106, 17.843], [8.927, 5.574, 21.86], [6.203, 2.07, 21.662], [8.602, 0.32, 23.67], [2.322, 9.484, 17.138], [8.845, 7.414, 18.1], [2.209, 9.075, 23.252], [5.227, 3.264, 18.188], [3.353, 3.828, 23.672], [3.879, 6.923, 16.868], [7.445, 0.365, 19.428], [8.602, 3.819, 23.669], [4.792, 3.829, 22.145], [8.607, 7.322, 23.676], [7.454, 2.07, 23.246], [0.882, 9.194, 19.521], [1.287, 2.43, 17.846], [3.771, 4.313, 17.167], [2.206, 2.077, 23.247], [6.363, 9.212, 19.49], [0.91, 3.827, 23.621], [8.928, 9.07, 21.859], [3.735, 0.107, 18.252], [9.976, 6.133, 13.929], [10.046, 7.322, 22.151], [10.042, 3.822, 22.146], [0.957, 9.065, 21.668], [7.457, 5.571, 23.248], [2.328, 7.614, 19.076], [0.376, 5.424, 19.572], [3.358, 7.329, 23.678], [1.646, 3.968, 16.627], [10.217, 3.536, 20.038], [10.1, 0.339, 20.001], [8.786, 2.152, 17.501], [6.205, 9.068, 21.664], [6.165, 7.322, 23.622], [8.027, 5.84, 14.532], [4.848, 10.469, 20.016], [6.16, 3.825, 23.62], [2.206, 5.577, 23.251], [3.85, 2.102, 18.888], [0.953, 2.07, 21.664], [7.589, 7.499, 19.763], [1.402, 6.609, 13.834], [6.204, 5.572, 21.663], [8.146, 3.635, 15.181], [0.955, 5.571, 21.666], [6.0, 6.008, 17.893], [6.357, 7.185, 14.536], [3.352, 0.328, 23.67], [8.926, 2.069, 21.856], [4.933, 4.528, 19.791], [0.915, 7.321, 23.627], [0.911, 0.327, 23.621], [8.88, 5.511, 18.831], [6.914, 5.543, 19.661], [4.976, 7.241, 20.036], [10.042, 0.321, 22.146], [2.268, 4.446, 19.618], [6.415, 2.19, 13.849], [1.614, 0.623, 14.052], [1.86, 2.409, 19.676], [3.774, 4.67, 11.618], [4.09, 5.282, 15.42], [1.52, 8.251, 14.943], [7.376, 8.692, 17.567], [3.814, 0.847, 16.348], [10.193, 4.166, 16.398], [6.076, 2.612, 16.496], [5.959, 4.692, 14.797], [5.911, 7.691, 16.596], [3.792, 6.088, 18.906], [1.103, 5.75, 17.748], [4.834, 7.668, 13.182], [1.806, 7.494, 16.887], [3.512, 5.612, 13.361], [0.028, 8.458, 17.749], [1.232, 6.254, 11.749], [9.811, 5.86, 11.292], [1.732, 3.126, 14.791]]}, "structure_after_r2SCAN": {"cell_angstrom": [10.5, 10.5, 29.0], "elements": "Si O O Si O O Si O O O O O O O O O O O Si Si O Si O O O O Si Si O O Si O O Si Si O Si O Si Si O O O O Si Si O O O O O O O Si Si O O O Si Si Si O O Si O O O Si O O O Si O Hf Hf O Hf O O O Hf O O Hf O O O O O O Hf Hf Hf O O O O Hf O Hf Hf O O Hf Hf O O Hf O Hf Hf O Hf O Hf O Hf O O O O O Hf O O Hf O O O Hf O O O O O O O O O O O Hf O Hf O O O Zr Zr Mg O O O O O O Zr Zr O Zr Zr O O O Mg O", "tags": "1101100101110010011011110110010001000101000001111001001000110110100010101112221221122122211212112222111212211222211211112211221211212112212211121111111111111111111111", "positions_angstrom": [[5.54, 9.989, 10.878], [3.245, 6.512, 9.973], [6.627, 9.704, 5.465], [9.518, 2.384, 11.437], [10.106, 6.911, 19.827], [6.718, 4.893, 7.659], [4.509, 2.993, 8.372], [5.883, 2.922, 9.206], [7.6, 8.615, 7.757], [10.217, 2.162, 12.847], [7.905, 6.144, 12.231], [5.35, 6.033, 11.462], [5.556, 5.339, 5.322], [1.045, 4.351, 5.982], [4.188, 9.827, 9.958], [8.348, 3.036, 8.322], [1.243, 9.675, 5.596], [7.401, 4.805, 10.178], [9.226, 2.566, 16.142], [0.204, 8.68, 6.372], [3.01, 7.921, 12.237], [6.339, 2.179, 12.126], [6.779, 9.98, 9.858], [10.01, 6.694, 9.59], [4.457, 6.346, 7.441], [7.884, 2.309, 11.502], [2.19, 7.372, 10.979], [7.862, 9.688, 6.542], [9.864, 2.401, 6.285], [5.271, 3.392, 11.848], [4.021, 10.445, 8.482], [7.293, 3.114, 5.874], [2.915, 6.08, 5.349], [0.813, 3.021, 9.962], [3.371, 5.82, 8.504], [4.822, 3.277, 6.792], [7.117, 3.914, 8.903], [1.315, 8.49, 10.257], [1.555, 5.878, 6.238], [6.902, 6.135, 10.976], [3.652, 4.265, 8.921], [3.831, 10.454, 5.361], [1.917, 5.953, 7.819], [3.85, 1.557, 8.571], [6.113, 4.17, 6.32], [0.628, 1.658, 14.116], [7.045, 7.376, 9.968], [9.96, 1.451, 15.228], [5.534, 0.937, 11.538], [1.891, 1.73, 6.214], [5.171, 9.845, 7.5], [2.153, 3.413, 10.796], [8.015, 0.734, 7.03], [0.844, 2.901, 6.719], [6.508, 2.969, 15.002], [9.223, 9.119, 5.864], [2.683, 10.059, 7.646], [0.941, 3.118, 8.332], [10.432, 8.209, 9.404], [7.68, 8.736, 9.376], [2.395, 0.167, 6.159], [10.046, 3.861, 10.78], [4.27, 8.469, 14.748], [8.362, 2.306, 6.851], [5.679, 8.883, 12.019], [4.749, 7.971, 5.442], [0.517, 7.113, 5.981], [4.431, 6.442, 5.827], [9.156, 9.093, 9.93], [0.293, 8.938, 7.979], [-0.013, 1.622, 10.328], [5.069, 9.499, 5.901], [6.923, 3.043, 19.116], [8.345, 1.499, 19.265], [2.704, 9.767, 15.078], [3.418, 8.627, 21.656], [4.535, 6.878, 21.945], [5.9, -0.125, 23.417], [1.955, -0.167, 19.398], [3.416, 5.132, 21.656], [4.533, -0.123, 21.942], [8.501, 6.342, 16.01], [1.898, 5.361, 15.367], [7.199, 8.621, 23.046], [3.418, 1.629, 21.654], [4.849, 8.806, 17.66], [8.668, 5.124, 21.657], [5.944, 1.621, 21.459], [8.343, -0.129, 23.467], [2.135, 9.161, 16.89], [8.665, 7.033, 17.926], [1.95, 8.625, 23.049], [5.09, 2.814, 18.053], [3.094, 3.379, 23.469], [3.699, 6.564, 16.716], [7.193, -0.033, 19.236], [8.343, 3.37, 23.466], [4.533, 3.38, 21.942], [8.348, 6.873, 23.473], [7.195, 1.62, 23.043], [0.693, 8.768, 19.367], [1.218, 1.937, 17.638], [3.659, 3.943, 17.018], [1.947, 1.627, 23.044], [6.144, 8.804, 19.316], [0.651, 3.378, 23.418], [8.67, 8.621, 21.656], [3.506, -0.265, 18.093], [9.952, 5.666, 13.589], [9.787, 6.873, 21.948], [9.783, 3.372, 21.943], [0.698, 8.616, 21.465], [7.198, 5.122, 23.046], [2.203, 7.422, 18.865], [0.139, 4.946, 19.359], [3.099, 6.88, 23.475], [1.607, 3.537, 16.523], [9.978, 3.068, 19.828], [9.866, -0.062, 19.808], [8.599, 1.756, 17.355], [5.946, 8.619, 21.461], [5.906, 6.873, 23.419], [7.97, 5.576, 14.38], [4.609, 10.033, 19.845], [5.901, 3.376, 23.417], [1.947, 5.128, 23.048], [3.688, 1.69, 18.754], [0.694, 1.621, 21.461], [7.391, 7.107, 19.614], [1.337, 6.231, 13.719], [5.945, 5.123, 21.46], [8.115, 3.401, 15.149], [0.696, 5.121, 21.463], [5.956, 5.693, 17.608], [6.329, 6.922, 14.449], [3.094, -0.121, 23.467], [8.667, 1.62, 21.653], [4.717, 4.165, 19.519], [0.656, 6.872, 23.424], [0.652, -0.123, 23.418], [8.684, 5.122, 18.615], [6.668, 5.201, 19.443], [4.751, 6.776, 19.804], [9.784, -0.128, 21.943], [2.054, 3.933, 19.513], [6.466, 1.984, 13.716], [1.476, 0.316, 13.885], [1.634, 1.939, 19.524], [3.754, 4.556, 11.53], [4.0, 4.963, 15.309], [1.409, 7.89, 14.745], [7.184, 8.273, 17.385], [3.658, 0.519, 16.177], [10.147, 3.808, 16.532], [5.954, 2.313, 16.321], [5.922, 4.438, 14.662], [5.636, 7.421, 16.43], [3.485, 5.636, 18.693], [1.275, 5.378, 17.745], [4.848, 7.497, 13.105], [1.618, 7.175, 16.73], [3.474, 5.446, 13.29], [-0.131, 8.055, 17.573], [1.32, 6.138, 11.614], [9.808, 5.774, 11.335], [1.636, 2.819, 14.642]]}, "run_times": ["melt and quench of 2 cells with the learned potential PET-MAD, 64 runs (166 atoms): 2,265 to 5,915 s each on 4 vCPUs (AMD EPYC, Intel Xeon).", "r²SCAN relaxation, 128 runs (166 atoms): 116 to 1,186 s each on 16 vCPUs (AMD EPYC, Intel Xeon).", "HSE06 single point, 4 runs (166 atoms): 663 to 795 s each on 16 vCPUs (AMD EPYC, Intel Xeon)."]}